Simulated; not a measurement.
{"formula": "CsSrIrH6", "space_group": "P312", "property": "effective masses", "method": {"name": "r²SCAN without spin–orbit coupling or phonons, as the bare bands' conductivity masses, averaged over each edge's carriers at 300 K", "program": "The DFT code and BoltzTraP2 26.3.1"}, "notes": ["A carrier's mass is the harmonic mean over directions.", "The distance to the next band is the least at one k-point, among the states within 0.1 eV of the edge.", "Spin–orbit coupling on its heavy atoms can change the masses markedly.", "Coordinates of k are in the reciprocal axes of the conventional cell.", "The remaining notes are on the crystal's structure and ground state.", "The gap in r²SCAN is typically 20 to 30% too narrow, by our tests.", "With spin–orbit coupling a gap in r²SCAN is usually too narrow, so it needn't be nearer the real one than the gap without."], "caution": "Some of these results are doubtful; see the notes after them.", "values": {"electron_mass_mₑ": 0.67, "electron_masses_by_direction_mₑ": {"in the ab plane": 0.89, "along c": 0.44}, "electron_density_of_states_mass_mₑ": 0.67, "effective_density_of_conduction_states_at_300_K_per_cm3": 1.4e+19, "conduction_bottom_at": "Γ", "distance_to_the_next_conduction_band_eV": 1.93, "hole_mass_mₑ": 36, "hole_masses_by_direction_mₑ": {"in the ab plane": 32, "along c": 49}, "hole_density_of_states_mass_mₑ": 33, "effective_density_of_valence_states_at_300_K_per_cm3": 4.8e+21, "valence_top_at": "near k = (0, 0, 0.19)", "distance_to_the_next_valence_band_eV": 0.0}, "structure": {"cell": {"a": 5.533, "c": 6.239}, "sites": [["Cs", "1a", 0, 0, 0], ["Sr", "1d", "1/3", "2/3", 0.5], ["Ir", "1f", "2/3", "1/3", 0.5], ["H", "6l", 0.4252, 0.1033, 0.6671]], "relaxed_in": "r²SCAN", "starting_structure": "a calculated one from the Alexandria database"}, "ground_state": {"method": "r²SCAN", "program": "dft", "energy_above_hull_meV_per_atom": 94, "magnetic_order": "none"}, "notes_on_the_results": {"notes": ["The valence band comes within 0.02 eV of its top at Γ too.", "A check of the slopes at some points suggests that the interpolation makes the holes about 9% too heavy."], "on_the_method": {"known_error": "We have no test on bands as narrow as its holes', whose masses depend strongly on the functional, and whose real carriers often hop as small polarons."}}, "run_times": {"this_property": ["r²SCAN single point with band energies, 4 runs (9 atoms, 4×4×4 k-mesh): from 7 s (bands at 1 k-point) to 20 s (bands at 57 k-points) on 4 vCPUs (Intel Xeon), summing to 60 s.", "r²SCAN single point with band energies, 2 runs (9 atoms, 4×4×4 k-mesh, bands at 320 k-points): 10 to 16 s each on 16 vCPUs (Intel Xeon).", "BoltzTraP2, band interpolation and Boltzmann transport (9 atoms, 4 bands, 146 irreducible k-points): 4 s on 4 vCPUs (Intel Xeon).", "Together these used 11 vCPU-minutes."]}}